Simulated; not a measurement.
{"formula": "Y2Fe6Ge3", "space_group": "P-62m", "property": "plasma frequency and Fermi velocity", "method": {"name": "r²SCAN", "program": "The DFT code and BoltzTraP2 26.3.1", "known_error": "In our tests on 28 metals, its plasma frequencies missed the measured ones by 13% in the median and were mostly too high, most of all in the magnets Fe and FeSn, at 1.7 and 2.6 times the measured."}, "notes": ["BoltzTraP2 interpolated the bands from 728 irreducible k-points. The sums over the Fermi surface are at 300 K, without spin–orbit coupling, averaged over magnetic domains. The plasma frequency is Drude's, unscreened. All electrons are taken to have one mean free path λ, which isn't calculated. Correlations that make electrons heavier are left out.", "These are the figures of the magnetic order that is given, and can change much with that order.", "The remaining notes are on the crystal's structure and ground state.", "r²SCAN puts the magnetic metals Cr, Fe and Co too low in energy beside many of their compounds, so one that has been made can seem unstable, most of all where that element is among its competing phases.", "r²SCAN can give a metal moments that are too large, or that the real one lacks, and can choose the wrong order."], "caution": "The crystal's structure or ground state is in some doubt; see the notes after the results.", "values": {"plasma_frequency_eV": 1.93, "rms_fermi_velocity_1e5_m_per_s": 2.06, "resistivity_times_mean_free_path_1e-16_ohm_m2": 29.5, "lowest_plasma_frequency_eV": 1.65, "highest_plasma_frequency_eV": 2.4, "resistivity_times_mean_free_path_along_best_axis_1e-16_ohm_m2": 19.6, "resistivity_times_mean_free_path_along_worst_axis_1e-16_ohm_m2": 39.4}, "structure": {"cell": {"a": 7.138, "c": 4.03}, "sites": [["Y", "2c", "1/3", "2/3", 0], ["Fe", "3f", 0.1898, 0, 0], ["Fe", "3g", 0.7597, 0, 0.5], ["Ge", "3g", 0.3997, 0, 0.5]], "relaxed_in": "r²SCAN", "starting_structure": "a calculated one from the Alexandria database"}, "ground_state": {"method": "r²SCAN", "program": "dft", "energy_above_hull_meV_per_atom": 111, "magnetic_order": "antiferromagnetic"}, "notes_on_the_results": {"notes": ["The plasma frequency is 1.65 eV in the ab plane and 2.40 along c, with a root mean square of 1.93. On their own k-mesh, these sums have 0.54 states per eV and atom at the Fermi level.", "The resistivity times λ is 39.4 × 10⁻¹⁶ Ω m² in the ab plane and 19.6 along c, with a harmonic mean of 29.5.", "The remaining notes are on the crystal's structure and ground state.", "In its magnetic order, a distortion strains the crystal by up to 0.5% and shifts atoms by up to 0.08 Å, which is averaged out in the structure that is given."]}, "run_times": {"this_property": ["r²SCAN single point with band energies, 9 runs (22 atoms, 270 k-points, spin-polarised): from 2.1 min (bands at 48 k-points) to 7.4 min (bands at 320 k-points) on 16 vCPUs (Intel Xeon), summing to 47 min.", "BoltzTraP2, band interpolation and Boltzmann transport, 4 runs (22 atoms, 20 bands): from 6 s (120 irreducible k-points) to 8 s (294 irreducible k-points) on 4 vCPUs (AMD EPYC), summing to 28 s.", "Together these used 12 vCPU-hours."]}}